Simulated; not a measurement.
{"formula": "Cu2SiS3", "space_group": "Cmc2_1", "property": "elastic stiffness", "method": {"name": "r²SCAN, from the stresses under strains of about 1% with the atoms relaxed, at 0 K", "program": "dft", "known_error": "In our tests of r²SCAN on semiconductors and insulators without moments, the bulk modulus was typically 6% from the measured one (167 crystals), and the shear modulus 4%, mostly too high (57)."}, "notes": ["The constants are the independent ones, in Voigt's notation, with x along a and y in the plane of a and b.", "The first three moduli are a polycrystal's, as Hill's means of Reuss's and Voigt's bounds, and they give the sound speeds and the Debye temperature. The hydrostatic bulk modulus is a single crystal's, in the limit of zero pressure. The minimum conductivity is Cahill's estimate of what vibrations alone would carry in the same solid fully disordered, at high temperature, and isn't the crystal's.", "An elastically stable crystal can still have unstable vibrations.", "The remaining notes are on the crystal's structure and ground state.", "r²SCAN puts Cu's and Ag's filled d levels too high, so such a compound's gap is typically 0.6 to 1.1 eV too narrow, and can close."], "values": {"bulk_modulus_GPa": 88.2, "shear_modulus_GPa": 39.7, "young_modulus_GPa": 104, "poisson_ratio": 0.3, "elastically_stable": true, "elastic_constants_GPa": {"C11": 142, "C12": 64.7, "C13": 50.0, "C22": 142, "C23": 51.4, "C33": 179, "C44": 32.4, "C55": 34.5, "C66": 37.6}, "density_g_per_cm3": 3.99, "hydrostatic_bulk_modulus_GPa": 88.1, "bulk_modulus_bounds_GPa": [88.1, 88.4], "shear_modulus_bounds_GPa": [38.8, 40.7], "universal_anisotropy_index": 0.26, "bulk_over_shear_modulus": 2.22, "young_moduli_along_x_y_z_GPa": [108, 107, 154], "linear_compressibilities_along_x_y_z_per_TPa": [4.05, 4.0, 3.31], "longitudinal_sound_speed_km_per_s": 5.95, "transverse_sound_speed_km_per_s": 3.16, "mean_sound_speed_km_per_s": 3.53, "debye_temperature_K": 405, "minimum_lattice_thermal_conductivity_W_per_m_K": 1.0}, "measured": ["Measured: density 3.81 g/cm³ (high-temperature form)."], "structure": {"cell": {"a": 10.91, "b": 6.352, "c": 6.043}, "sites": [["Cu", "8b", 0.1614, 0.1637, 0], ["Si", "4a", 0, 0.3309, 0.4711], ["S", "4a", 0, 0.3449, 0.8428], ["S", "8b", 0.1616, 0.1771, 0.3749]], "relaxed_in": "r²SCAN", "starting_structure": "a calculated one from the Materials Project"}, "ground_state": {"method": "r²SCAN", "program": "dft", "energy_above_hull_meV_per_atom": 8, "magnetic_order": "none"}, "run_times": {"this_property": ["r²SCAN relaxation in a fixed cell for the elastic constants, 7 runs (12 atoms, 96 k-points): from 15 s (3 steps) to 1.9 min (6 steps) on 16 vCPUs, summing to 7.1 min."]}}